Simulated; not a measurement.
{"formula": "LaB6", "space_group": "Pm-3m", "property": "relaxed structure and ground state", "method": {"name": "MS2", "program": "VASP 6.6.1", "in_general": "The crystal is relaxed with density functional theory in VASP, a plane-wave PAW code, using MS2, a meta-GGA functional, with spin. DFT starts from a learned potential's guess (PET-MAD or PET-OMat) where that lies near the starting structure, and from the starting structure too where the guess goes far. A few collinear magnetic orders are tried wherever a moment survives, and the relaxation keeps the starting symmetry unless such an order lowers it. All this is at 0 K, for perfectly ordered crystals, without zero-point energy, spin–orbit coupling, a Hubbard U or long-range dispersion forces. VASP gives the energies, forces and stresses, and our own optimiser moves the atoms and the cell, with the stress corrected for the finite cutoff. In our tests, runs on one structure settled in states up to 0.17 eV per atom apart, and volumes were up to 8% too small."}, "values": {"volume_Å3_per_atom": 10.09, "density_g_per_cm3": 4.79, "formation_energy_eV_per_atom": -0.565, "band_gap_eV": 0.0, "magnetic_order": "none"}, "structure": {"cell": {"a": 4.133}, "sites": [["La", "1a", 0, 0, 0], ["B", "6f", 0.2, 0.5, 0.5]], "relaxed_in": "MS2", "starting_structure": "a measured one from the Crystallography Open Database", "before_relaxation": {"space_group": "Pm-3m", "cell": {"a": 4.157}, "sites": [["La", "1a", 0, 0, 0], ["B", "6f", 0.1985, 0.5, 0.5]]}}, "measured": ["Measured at an unlisted temperature: a = 4.157 Å (source paper unknown; COD 2104747). The relaxed volume is 1.7% smaller. In the measured cell, the relaxed fractional coordinates put every atom within 0.01 Å of its measured place."], "notes_on_the_results": {"notes": ["Relaxed LaB₆: space group Pm-3m, 7 atoms in the primitive cell, 10.09 Å³ per atom, 4.79 g/cm³", "Neighbours: La has 24 B at 3.04 Å. B has 5 B (1 at 1.65 and 4 at 1.75 Å) and 4 La at 3.04 Å.", "Formation energy: −0.565 eV per atom, from double hcp La (space group P6_3/mmc) and α-rhombohedral B (space group R-3m).", "Magnetism: no moments survive from a start with parallel spins.", "Band gap (MS2): none, so it is a metal. The density of states at the Fermi level, averaged over about 0.1 eV, is 0.13 per eV per atom."]}, "run_times": {"this_calculation": ["VASP, MS2 single point, 2 runs (7 atoms): 38 s (54 k-points, spin-polarised, light settings) and 43 s (686 k-points) on 4 vCPUs (AMD EPYC).", "The learned potential PET-OMat, finite-difference Hessian to precondition DFT's relaxation (7 atoms): 13 s on 4 vCPUs (AMD EPYC).", "VASP, MS2 relaxation (7 atoms, 256 k-points, 4 steps): 78 s on 4 vCPUs (AMD EPYC).", "VASP, MS2 single point with band energies (7 atoms, 686 k-points, bands at 78 k-points): 64 s on 4 vCPUs (AMD EPYC).", "Together these used 16 vCPU-minutes."]}}